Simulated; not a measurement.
{"formula": "CaMgPt4", "space_group": "F-43m", "property": "Bader charges", "method": {"name": "r²SCAN, with Bader's analysis of the density", "program": "our DFT code", "known_error": "In our tests on over 100 crystals, our DFT code's and VASP's mean charges of an element differed by 0.01 e in the median, and by about 0.3 e at most, in perchlorates, where our DFT code's match a calculation with all the electrons."}, "notes": ["A Bader charge is not an oxidation state: in a salt it's usually smaller, and in an alloy it also counts how the atoms share the space.", "Our own script averages the atoms' charges, and gives any maximum of the density on a bond between two like atoms of a non-metal or metalloid to those atoms.", "Electrons between the atoms, as in an electride, count as an atom's unless the density has a maximum there.", "The values leave out spin–orbit coupling."], "structure": {"cell": {"a": 7.548}, "sites": [["Ca", "4a", 0, 0, 0], ["Mg", "4c", 0.25, 0.25, 0.25], ["Pt", "16e", 0.6246, 0.6246, 0.6246]], "relaxed_in": "r²SCAN", "starting_structure": "a calculated one from the Alexandria database"}, "values": {"mean_charges_e": {"Ca": 1.42, "Mg": 1.62, "Pt": -0.76}, "mean_basin_volumes_Å3": {"Ca": 12.4, "Mg": 6.8, "Pt": 22.1}}, "ground_state": {"method": "r²SCAN", "program": "our DFT code", "energy_above_hull_meV_per_atom": 59, "magnetic_order": "none"}, "run_times": {"this_property": ["Our DFT code, r²SCAN single point with Bader charges (6 atoms, 9×9×9 k-mesh): 12 s on 4 vCPUs (AMD EPYC)."]}}